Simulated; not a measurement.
{"formula": "GaOF", "space_group": "P2_1/c", "property": "refractive index and optical absorption", "method": {"name": "r²SCAN by independent particles, moved to HSE06's gap, without excitons, local fields, phonons or spin–orbit coupling", "program": "dft", "known_error": "In our tests on 54 crystals with direct gaps over 1.2 eV, it missed the refractive index measured below the gap by 3% on average, while Abbe numbers were about a quarter too high, and absorption near the edge was often only half the measured."}, "notes": ["The remaining notes are on the crystal's structure and ground state.", "The gap in r²SCAN is typically 20 to 30% too narrow, by our tests."], "caution": "The crystal's structure or ground state is in some doubt; see the notes after the results.", "values": {"refractive_index_at_long_wavelengths": 1.64, "electronic_permittivity": 2.69, "refractive_index_at_589_nm": 1.66, "refractive_index_at_589_nm_by_polarisation": {"at 16° from a": 1.64, "along b": 1.65, "at 28° from c": 1.68}, "birefringence_at_long_wavelengths": 0.041, "birefringence_at_589_nm": 0.042, "abbe_number": 54, "onset_of_direct_absorption_at_1_per_μm_eV": 5.12, "onset_above_band_gap_eV": 0.17, "onset_of_direct_absorption_at_10_per_μm_eV": 6.26, "direct_absorption_at_589_nm_per_μm": 0, "efficiency_of_an_ideal_solar_cell_0.5_μm_thick_by_direct_absorption_percent": 0.0}, "structure": {"cell": {"a": 4.939, "b": 4.736, "c": 6.159, "beta": 101.65}, "sites": [["Ga", "4e", 0.2074, 0.0952, 0.1847], ["O", "4e", 0.0862, 0.182, 0.8866], ["F", "4e", 0.4516, 0.8151, 0.3196]], "relaxed_in": "r²SCAN", "starting_structure": "a calculated one from the Open Quantum Materials Database"}, "ground_state": {"method": "r²SCAN", "program": "dft", "energy_above_hull_meV_per_atom": 40, "magnetic_order": "none"}, "notes_on_the_results": {"notes": ["Every transition is moved up by 1.22 eV, which makes the least direct gap 5.05 eV, as in HSE06. The band gap in HSE06 is 4.95 eV, and without phonons nothing is absorbed between the two.", "The transition across r²SCAN's least direct gap, at Γ, is allowed: its Kane energy 2|p|²/m is 1.81 eV, as a mean over polarisations. That is summed over the 2 transitions within about 0.03 eV of the lowest.", "Some polarisation reaches 1 per μm at 5.06 eV, and at 5.82 eV all of them do, a spread of 0.76 eV. The first polarisation lies along b and the last at 42° from c, 90° apart.", "Up to 12 eV, the mean ε₂, smoothed by 0.1 eV, has peaks of 1.9 at 9.8 eV and 2.2 at 11.5 eV.", "The onsets share the error of HSE06's gap. In our tests on crystals other than halides to which it gave 4 to 6 eV, HSE06 missed 14 measured band gaps by 0.4 eV on average, nearly always too narrow, and 28 edges of absorption by as much, either way.", "The remaining notes are on the crystal's structure and ground state.", "The crystal's relaxation moved far from the starting structure.", "Another structure of this formula, one from OQMD in space group P4_12_12, lies 26 meV per atom below the crystal."]}, "run_times": {"this_property": ["HSE06 single point with band energies (12 atoms, 40 k-points, bands at 5 k-points): 14 s on 16 vCPUs (Intel Xeon).", "r²SCAN single point with independent-particle optics (12 atoms, 120 k-points, 60-point k-mesh for the optics, 85 bands, k·p interpolation between the k-points): 54 s on 4 vCPUs (Intel Xeon).", "r²SCAN single point with independent-particle optics (12 atoms, 120 k-points, 1 k-point for the optics, 20 empty bands): 24 s on 4 vCPUs (Intel Xeon).", "Together these used 8.9 vCPU-minutes."]}}